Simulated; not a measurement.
{"formula": "BaCa2Ge3O9", "space_group": "P-1", "property": "large polarons", "method": {"name": "r²SCAN, by Fröhlich's model and Feynman's solution of it, from the band masses, the Born charges and the vibrations at Γ", "program": "dft", "known_error": "In our tests on six simple semiconductors and halides, the electrons' coupling lay within 20% of the value that follows from measurements in five (listed by Devreese, arXiv:cond-mat/0004497) and was half of it in CuCl (whose measured phonon we took from memory), and holes, edges of d or f bands and compounds of Pb, Bi or Po weren't tested."}, "notes": ["Masses are in electron masses, at the polar phonons' energy from each band edge, and α is the Fröhlich coupling. The model leaves out short-range forces, which can trap a carrier whatever its α.", "Here k is in the reciprocal vectors of the cell that is given.", "The remaining notes are on the crystal's structure and ground state.", "The gap in r²SCAN is typically 20 to 30% too narrow, by our tests."], "values": {"electron_frohlich_coupling": 2.72, "electron_polaron_binding_meV": 133, "electron_polaron_mass_m_e": 0.79, "hole_frohlich_coupling": 12.6, "hole_polaron_binding_meV": null, "hole_polaron_mass_m_e": null, "mean_longitudinal_polar_phonon_meV": 47}, "structure": {"cell": {"a": 6.88, "b": 6.931, "c": 9.813, "alpha": 87.72, "beta": 69.62, "gamma": 78.17}, "sites": [["Ba", "2i", 0.1725, 0.4528, 0.1478], ["Ca", "2i", 0.2175, 0.9437, 0.8264], ["Ca", "2i", 0.2884, 0.2105, 0.4818], ["Ge", "2i", 0.2163, 0.736, 0.4865], ["Ge", "2i", 0.2977, 0.944, 0.1855], ["Ge", "2i", 0.3759, 0.4141, 0.7723], ["O", "2i", 0.0018, 0.6535, 0.599], ["O", "2i", 0.1223, 0.865, 0.3514], ["O", "2i", 0.1533, 0.0242, 0.0751], ["O", "2i", 0.208, 0.6139, 0.8775], ["O", "2i", 0.2344, 0.2644, 0.7273], ["O", "2i", 0.3386, 0.8766, 0.5592], ["O", "2i", 0.4082, 0.5266, 0.3786], ["O", "2i", 0.4196, 0.1157, 0.2275], ["O", "2i", 0.4823, 0.714, 0.1142]], "relaxed_in": "r²SCAN", "starting_structure": "a guess, made by putting other elements into another crystal's structure, and relaxing or resizing it with learned potentials"}, "ground_state": {"method": "r²SCAN", "program": "dft", "energy_above_hull_meV_per_atom": 0, "magnetic_order": "none"}, "notes_on_the_results": {"notes": ["ε∞ is 3.15 and ε₀ is 11.1, and 1/ε∞ − 1/ε₀, as a mean over directions, is 0.226. The longitudinal polar modes that screen most lie between 17 and 104 meV. One mean stands for them only roughly.", "Electrons, at Γ: the conductivity mass is 0.45, and α uses ⟨√m⟩² = 0.44. Summed over the polar modes, α is 2.72, and with a mean phonon of 47 meV the length √(ħ/2mω) is 13.5 Å. The polaron is bound by 133 meV, and its mass is 0.79.", "Holes, at the zone-boundary point k = (0.5, 0.5, 0): the conductivity mass is 8.5, and α uses ⟨√m⟩² = 10. Summed over the polar modes, α is 12.62, and with a mean phonon of 48 meV the length √(ħ/2mω) is 2.8 Å. The polaron is bound by 949 meV, and its mass is 5800. With the band's anisotropy, the coupling adds to the polaron's mass, to first order, as α = 18.88 would in a round band. By direction and band, the masses run from about 2.6 to 53 or more, so one mass stands for them only roughly. The polaron's binding and mass count as no value, since so strongly coupled a carrier may well trap itself and hop, which a large polaron's model doesn't describe. Many carriers would lie further from the edge than the band was followed, so the conductivity mass and the polaron's mass are rough. At Γ the valence bands are within 0.03 eV of this edge, which a parabola with that conductivity mass wouldn't be, so the holes' values are rough.", "Each band within 0.12 eV of an edge is calculated out to 0.4 Å⁻¹ from it, and interpolated smoothly between the calculated directions. The conductivity mass is from the carriers' mean squared speed in those bands, by Boltzmann's weights. Their kT is set to two fifths of the phonons' energy, so that a parabolic band's current would be carried at that energy.", "For the coupling and the range of masses, a band is taken as a parabola in each direction, which understates α and the polaron's mass where it flattens further out. Where it doesn't reach the phonons' energy, the parabola is fitted where it comes nearest to that, and is rough. In the coupling, a split-off band counts by its Boltzmann factor at 300 K, or is left out if it's over 0.04 eV away and flat in some direction. A polaron's mass is the conductivity mass times the factor that Feynman's whole solution gives for the ellipsoid that best fits its band."]}, "run_times": {"this_property": ["r²SCAN DFPT Γ-point phonons, permittivity and Born charges with their ground state (30 atoms, 24 k-points, further k-points of its own for the field's response): 2.6 min on 16 vCPUs (Intel Xeon).", "r²SCAN single point with band energies, 4 runs (30 atoms, 24 k-points): from 11 s (bands at 15 k-points) to 86 s (bands at 189 k-points) on 16 vCPUs (Intel Xeon), summing to 2.8 min.", "Together these used 88 vCPU-minutes."]}}